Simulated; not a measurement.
{"formula": "CsPdGaF6", "space_group": "P312", "property": "relaxed structure and formation energy", "method": {"name": "r²SCAN", "program": "dft", "known_error": "On oxides and halides in our tests, it missed measured formation enthalpies by 0.07 eV per atom and volumes by 1% on average. Its competing phases and elements may have used any of our builds. Put on one zero, their energies agreed within 0.13 meV per atom in nine of ten, but about one magnetic run in fifty ended in another state."}, "notes": ["A learned potential took the relaxation's first steps, and DFT finished it. No distortion of lower symmetry was looked for, except any that an order of spins or orbitals brings, so the crystal may be unstable against one.", "The hull is built from a list of measured and predicted phases of these elements, in the same method. Most of those were relaxed by a learned potential and then loosely by DFT, which in a few left the potential's cell as it was.", "In our tests the cohesive energies of 22 transition metals missed by 0.4 eV per atom on average, and a compound carries its elements' errors in proportion.", "The formation energy is relative to bcc Cs, fcc Pd (ferromagnetic in r²SCAN, unlike the real metal; the moments lower that metal by about 10 meV per Pd atom), α-Ga and F₂ molecules.", "Our list of phases has no other structure of this formula, so none was compared.", "Its gap is called direct or indirect in the zone of the magnetic cell, which is twice as large as the crystal's primitive cell and folds its bands.", "r²SCAN can choose the wrong magnetic order, or give one to a crystal that really has none."], "caution": "Some of these results are doubtful; see the notes after them.", "values": {"formation_energy_eV_per_atom": -2.465, "energy_above_hull_meV_per_atom": 25, "cohesive_energy_eV_per_atom": 3.9, "band_gap_eV": 2.44, "gap_is_direct": false, "least_direct_gap_eV": 2.48, "density_g_per_cm3": 4.16, "volume_Å3_per_atom": 18.78, "magnetic_order": "antiferromagnetic", "kind_of_order_is_decided_in_this_method": true, "net_moment_μB_per_formula_unit": 0.0, "dimensions_of_bonding": 3, "is_polar": false, "nearest_neighbours_Å": {"Ga–F": 1.9, "Pd–F": 2.19, "Cs–F": 2.98}, "neighbours": {"Cs": "6 F at 2.98 Å", "Pd": "6 F at 2.19 Å [PdF₆ octahedron, angles 72 to 98°]", "Ga": "6 F at 1.90 Å [GaF₆ octahedron, angles 85 to 94°]", "F": "1 Ga at 1.90 Å, 1 Pd at 2.19 Å (Ga–F–Pd 102°) and 1 Cs at 2.98 Å"}, "shortest_distances_of_other_pairs_Å": {"Pd–Ga": 3.17}, "lowest_mixture_of_other_formulas": [{"formula": "CsGaF4", "space_group": "Pmmn", "share_of_atoms": 0.667, "formation_energy_eV_per_atom": -3.028, "structure_is_by_analogy": true}, {"formula": "PdF2", "space_group": "Pa-3", "share_of_atoms": 0.333, "formation_energy_eV_per_atom": -1.412, "structure_is_from": "the Materials Project"}], "energy_above_that_mixture_meV_per_atom": 25}, "structure": {"cell": {"a": 5.494, "c": 6.465}, "sites": [["Cs", "1a", 0, 0, 0], ["Pd", "1d", "1/3", "2/3", 0.5], ["Ga", "1f", "2/3", "1/3", 0.5], ["F", "6l", 0.3932, 0.0382, 0.6675]], "relaxed_in": "r²SCAN", "before_relaxation": {"source": "a calculated one from the Alexandria database", "space_group": "P312", "cell": {"a": 5.6, "c": 6.442}, "sites": [["Cs", "1a", 0, 0, 0], ["Pd", "1d", "1/3", "2/3", 0.5], ["Ga", "1f", "2/3", "1/3", 0.5], ["F", "6l", 0.395, 0.0372, 0.6708]]}}, "notes_on_the_results": {"notes": ["The lowest orders that were compared lie within 1 meV per magnetic atom of each other, so in this method the crystal would order only below about 10 K, if at all, unless other pairs of spins couple more strongly.", "Through its 6 F, Pd shares edges with 3 Ga. Through its 6 F, Ga shares edges with 3 Pd. That count leaves out Cs.", "The PdF₂ in the mixture lies 2 meV per atom below its usual form, which is in space group P4_2/mnm (COD 2310524).", "Without a U, the gap in r²SCAN of a compound with moments on an open d shell can be several times too narrow."]}, "run_times": {"relaxation_and_ground_state": ["The learned potential PET-MAD, first guess at the structure, which DFT may not use (9 atoms): 10 s on 4 vCPUs (Intel Xeon).", "r²SCAN single point, 9 runs: from 8 s (9 atoms, 48 k-points, light settings) to 39 s (9 atoms, 288 k-points, spin-polarised) on 4 vCPUs (Intel Xeon), summing to 3.2 min.", "r²SCAN single point (18 atoms, 144 k-points, spin-polarised): 37 s on 16 vCPUs (Intel Xeon).", "r²SCAN relaxation (9 atoms, 4×4×4 k-mesh, spin-polarised, 5 steps): 19 s on 4 vCPUs (Intel Xeon).", "r²SCAN single point with band energies, 2 runs (18 atoms, 144 k-points, spin-polarised): 51 s (bands at 38 k-points) and 55 s (bands at 64 k-points) on 16 vCPUs (Intel Xeon).", "Together these used 53 vCPU-minutes."]}}